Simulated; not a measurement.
{"formula": "NpSbTe", "space_group": "P4/nmm", "property": "plasma frequency and Fermi velocity", "method": {"name": "r²SCAN+rVV10", "program": "The DFT code and BoltzTraP2 26.3.1", "known_error": "In our tests on 28 metals, its plasma frequencies missed the measured ones by 13% in the median and were mostly too high, most of all in the magnets Fe and FeSn, at 1.7 and 2.6 times the measured."}, "notes": ["The sums over the Fermi surface are at 300 K, without spin–orbit coupling, averaged over magnetic domains. The plasma frequency is Drude's, unscreened. All electrons are taken to have one mean free path λ, which isn't calculated. Correlations that make electrons heavier are left out.", "In reality an actinide's 5f bands are much changed by spin–orbit coupling and by correlation, which are left out, so these figures are only a rough guide wherever those bands reach the Fermi level.", "These are the figures of the magnetic order that is given, and can change much with that order.", "The remaining notes are on the crystal's structure and ground state.", "A partly filled 5f shell has several states in r²SCAN, and a calculation can end in one that is up to 0.1 eV per atom above the lowest, with another gap and another ranking of the magnetic orders. In our tests, r²SCAN's volumes for metals with moments on uranium, plutonium or americium ran from 6% too small to 15% too large.", "The ground state's moments on neptunium are the spins alone, without the orbital moments that spin–orbit coupling brings. The real moments on neptunium, and their order, may be quite different, and in many such metals they vanish.", "DFT can miss strong correlation in the 5f bands of neptunium, so the real states at the Fermi level may be quite different.", "r²SCAN+rVV10 can give a metal moments that are too large, or that the real one lacks, and can choose the wrong order."], "caution": "Some of these results are doubtful; see the notes after them.", "structure": {"origin_choice": 2, "cell": {"a": 4.325, "c": 9.305}, "sites": [["Np", "2c", 0.25, 0.25, 0.2749], ["Sb", "2a", 0.75, 0.25, 0], ["Te", "2c", 0.25, 0.25, 0.6283]], "relaxed_in": "r²SCAN+rVV10", "starting_structure": "a calculated one from the Materials Project"}, "values": {"plasma_frequency_eV": 1.88, "rms_fermi_velocity_1e5_m_per_s": 4.6, "resistivity_times_mean_free_path_1e-16_ohm_m2": 77.4, "lowest_plasma_frequency_eV": 0.81, "highest_plasma_frequency_eV": 2.23, "resistivity_times_mean_free_path_along_best_axis_1e-16_ohm_m2": 59.6, "resistivity_times_mean_free_path_along_worst_axis_1e-16_ohm_m2": 192}, "ground_state": {"method": "r²SCAN+rVV10", "program": "dft", "energy_above_hull_meV_per_atom": 0, "magnetic_order": "antiferromagnetic"}, "notes_on_the_results": {"notes": ["The plasma frequency is 2.23 eV in the ab plane and 0.81 along c, with a root mean square of 1.88. On their own k-mesh, these sums have 0.19 states per eV and atom at the Fermi level.", "The resistivity times λ is 59.6 × 10⁻¹⁶ Ω m² in the ab plane and 192 along c, with a harmonic mean of 77.4.", "These figures aren't quite converged: between the two densest k-meshes that were used, the lowest, the middle and the highest plasma frequency differ by 0.01, 0.09 and 0.13 eV, and their root mean square by 5%.", "A check of the slopes at some points suggests that the interpolation makes the plasma frequency about 6% too low.", "The remaining notes are on the crystal's structure and ground state.", "In its magnetic order, a distortion strains the crystal by up to 0.7% and shifts atoms by up to 0.04 Å, which is averaged out in the structure that is given.", "The ground state's bands, in r²SCAN+rVV10, touch or overlap only slightly, and that functional can close a real gap.", "Spin–orbit coupling takes the ground state's density of states at the Fermi level from 0.15 to 0.19 per eV per atom."]}, "run_times": {"this_property": ["r²SCAN+rVV10 single point with band energies, 30 runs (12 atoms, 252 k-points, spin-polarised): from 2.2 min (bands at 65 k-points) to 13 min (bands at 618 k-points) on 16 vCPUs (AMD EPYC), summing to 3.7 h.", "BoltzTraP2, band interpolation and Boltzmann transport, 4 runs (12 atoms, 14 bands): from 8 s (65 irreducible k-points) to 13 s (1,197 irreducible k-points) on 4 vCPUs (AMD EPYC), summing to 37 s.", "BoltzTraP2, band interpolation and Boltzmann transport, 2 runs (12 atoms, 14 bands): 62 s (3,271 irreducible k-points) and 5.5 min (9,262 irreducible k-points) on 32 vCPUs (AMD EPYC).", "Together these used 63 vCPU-hours."]}}